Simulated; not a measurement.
{"formula": "CaZnSnF6", "space_group": "P312", "property": "infrared spectrum", "method": {"name": "r²SCAN, from the harmonic vibrations at Γ and the Born charges", "program": "dft", "known_error": "In our tests of r²SCAN on 200 measured infrared and Raman lines of 41 crystals, half of the frequencies were within 1.6% and nine in ten within 7%, soft ones worst, but no intensity was compared with a measurement."}, "notes": ["By symmetry, the optical modes are 3A1, seen in Raman spectra alone; 5A2, seen in infrared spectra alone; and 8E, seen in both Raman and infrared spectra.", "Only a few kinds of bond are examined in naming a mode's motion, so it may also stretch others.", "The lines are at their harmonic, transverse frequencies, and a negative one is imaginary. Stability away from Γ wasn't calculated. Intensities are areas, averaged over directions and for a mole of the formula as it's written. A relative one has the largest as 100, and is null where symmetry forbids the line. Brackets give the direction of the field that is absorbed. Only the main shares of the kinetic energy are given.", "The values leave out spin–orbit coupling.", "The remaining notes are on the crystal's structure and ground state.", "The gap of a halide in r²SCAN is typically 25 to 35% too narrow, by our tests."], "caution": "Some of these results are doubtful; see the notes after them.", "structure": {"cell": {"a": 5.631, "c": 5.004}, "sites": [["Ca", "1a", 0, 0, 0], ["Zn", "1c", "1/3", "2/3", 0], ["Sn", "1f", "2/3", "1/3", 0.5], ["F", "6l", 0.0322, 0.3606, 0.2238]], "relaxed_in": "r²SCAN", "starting_structure": "a calculated one from the Alexandria database"}, "values": {"infrared_active_lines": 13, "strongest_line_cm-1": null, "as_calculated_for_the_unstable_structure": {"strongest_line_cm-1": 55, "its_intensity_km_per_mol": 809, "total_intensity_km_per_mol": 3063, "highest_polar_longitudinal_frequency_cm-1": 458, "lines": [{"frequency_cm-1": -49, "symmetry": "A2 (∥ c)", "relative_intensity": 2, "raman_active": false, "kinetic_energy": "F 78%", "motion": "turns ZnF₆ groups"}, {"frequency_cm-1": 55, "symmetry": "E (⊥ c)", "relative_intensity": 100, "raman_active": true, "kinetic_energy": "F 60%, Sn 38%"}, {"frequency_cm-1": 103, "symmetry": "A2 (∥ c)", "relative_intensity": 32, "raman_active": false, "kinetic_energy": "Sn 47%, F 35%, Ca 16%"}, {"frequency_cm-1": 118, "symmetry": "E (⊥ c)", "relative_intensity": 0, "raman_active": true, "kinetic_energy": "F 94%", "motion": "turns ZnF₆ groups"}, {"frequency_cm-1": 121, "symmetry": "A2 (∥ c)", "relative_intensity": 19, "raman_active": false, "kinetic_energy": "F 40%, Zn 35%"}, {"frequency_cm-1": 159, "symmetry": "E (⊥ c)", "relative_intensity": 0, "raman_active": true, "kinetic_energy": "F 76%, Sn 20%"}, {"frequency_cm-1": 177, "symmetry": "E (⊥ c)", "relative_intensity": 23, "raman_active": true, "kinetic_energy": "F 67%, Zn 19%", "motion": "bends ZnF₆ groups"}, {"frequency_cm-1": 206, "symmetry": "A1", "relative_intensity": null, "raman_active": true, "kinetic_energy": "F 100%", "motion": "bends ZnF₆ groups"}, {"frequency_cm-1": 232, "symmetry": "E (⊥ c)", "relative_intensity": 4, "raman_active": true, "kinetic_energy": "Zn 42%, F 34%, Ca 25%", "motion": "bends ZnF₆ groups"}, {"frequency_cm-1": 260, "symmetry": "A2 (∥ c)", "relative_intensity": 64, "raman_active": false, "kinetic_energy": "F 43%, Zn 36%, Ca 17%", "motion": "stretches Zn–F antisymmetrically"}, {"frequency_cm-1": 269, "symmetry": "E (⊥ c)", "relative_intensity": 15, "raman_active": true, "kinetic_energy": "F 96%"}, {"frequency_cm-1": 315, "symmetry": "E (⊥ c)", "relative_intensity": 93, "raman_active": true, "kinetic_energy": "F 75%", "motion": "stretches Zn–F antisymmetrically"}, {"frequency_cm-1": 325, "symmetry": "A2 (∥ c)", "relative_intensity": 9, "raman_active": false, "kinetic_energy": "F 70%, Ca 29%"}, {"frequency_cm-1": 361, "symmetry": "E (⊥ c)", "relative_intensity": 17, "raman_active": true, "kinetic_energy": "F 66%, Ca 31%"}, {"frequency_cm-1": 362, "symmetry": "A1", "relative_intensity": null, "raman_active": true, "kinetic_energy": "F 100%", "motion": "bends ZnF₆ groups"}, {"frequency_cm-1": 418, "symmetry": "A1", "relative_intensity": null, "raman_active": true, "kinetic_energy": "F 100%", "motion": "stretches Zn–F symmetrically"}]}}, "ground_state": {"method": "r²SCAN", "program": "dft", "energy_above_hull_meV_per_atom": 111, "magnetic_order": "none"}, "notes_on_the_results": {"notes": ["The second strongest line, at 315 cm⁻¹, is 93% as strong as the strongest, so a small error could make them change places. No line or strength counts as a value, since the structure is unstable.", "The Born charges, as means over directions and each element's atoms, are 2.45 for Ca, 2.42 for Zn, 3.17 for Sn and −1.34 for F. A line's dipole needn't follow from the mean Born charges, since their principal values run from −2.31 to −0.66 for F.", "An imaginary frequency means that in r²SCAN the crystal would distort along that vibration. Moving the atoms along the vibration at 49i cm⁻¹ would lower the space group to P3."]}, "run_times": {"this_property": ["r²SCAN DFPT Γ-point phonons, permittivity and Born charges with their ground state (9 atoms, 80 k-points, further k-points of its own for the field's response): 24 s on 16 vCPUs (Intel Xeon)."]}}